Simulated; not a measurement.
{"formula": "Sc2AuZn2", "space_group": "Cm", "property": "Bader charges", "method": {"name": "r²SCAN, with Bader's analysis of the density", "program": "our DFT code", "known_error": "In our tests on over 100 crystals, our DFT code's and VASP's mean charges of an element differed by 0.01 e in the median, and by about 0.3 e at most, in perchlorates, where our DFT code's match a calculation with all the electrons."}, "notes": ["Sites are numbered by element in the order of the structure's list, and are given only where an element's atoms differ by 0.05 e or more.", "A Bader charge is not an oxidation state: in a salt it's usually smaller, and in an alloy it also counts how the atoms share the space.", "Our own script averages the atoms' charges, and gives any maximum of the density on a bond between two like atoms of a non-metal or metalloid to those atoms.", "Electrons between the atoms, as in an electride, count as an atom's unless the density has a maximum there.", "The values leave out spin–orbit coupling."], "values": {"mean_charges_e": {"Sc": 1.56, "Au": -1.91, "Zn": -0.61}, "charges_of_unlike_sites_e": {"Sc1": 1.53, "Sc2": 1.61, "Sc3": 1.5, "Sc4": 1.6, "Au1": -1.69, "Au2": -2.12, "Zn1": -1.03, "Zn2": -0.73, "Zn3": -0.42, "Zn4": -0.25}, "mean_basin_volumes_Å3": {"Sc": 11.8, "Au": 29.2, "Zn": 19.5}}, "structure": {"cell": {"a": 15.845, "b": 4.335, "c": 5.402, "beta": 97.75}, "sites": [["Sc", "2a", 0, 0, 0], ["Sc", "2a", 0.2028, 0, 0.8973], ["Sc", "2a", 0.4367, 0, 0.4258], ["Sc", "2a", 0.6482, 0, 0.3509], ["Au", "2a", 0.2583, 0, 0.417], ["Au", "2a", 0.584, 0, 0.8232], ["Zn", "2a", 0.0533, 0, 0.5161], ["Zn", "2a", 0.3828, 0, 0.909], ["Zn", "2a", 0.8292, 0, 0.1627], ["Zn", "2a", 0.8345, 0, 0.6611]], "relaxed_in": "r²SCAN", "starting_structure": "a calculated one from the Alexandria database"}, "ground_state": {"method": "r²SCAN", "program": "our DFT code", "energy_above_hull_meV_per_atom": 51, "magnetic_order": "none"}, "run_times": {"this_property": ["Our DFT code, r²SCAN single point with Bader charges (10 atoms, 576 k-points): 18 s on 16 vCPUs (AMD EPYC)."]}}